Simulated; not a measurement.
{"formula": "CuGaAl", "space_group": "P4/nmm", "property": "Bader charges", "method": {"name": "r²SCAN, with Bader's analysis of the density", "program": "our DFT code", "known_error": "In our tests on over 100 crystals, our DFT code's and VASP's mean charges of an element differed by 0.01 e in the median, and by about 0.3 e at most, in perchlorates, where our DFT code's match a calculation with all the electrons."}, "notes": ["A Bader charge is not an oxidation state: in a salt it's usually smaller, and in an alloy it also counts how the atoms share the space.", "Our own script averages the atoms' charges, and gives any maximum of the density on a bond between two like atoms of a non-metal or metalloid to those atoms.", "Electrons between the atoms, as in an electride, count as an atom's unless the density has a maximum there."], "structure": {"origin_choice": 2, "cell": {"a": 4.076, "c": 5.671}, "sites": [["Cu", "2c", 0.25, 0.25, 0.2527], ["Ga", "2a", 0.75, 0.25, 0], ["Al", "2b", 0.75, 0.25, 0.5]], "relaxed_in": "r²SCAN", "starting_structure": "a calculated one from the Open Quantum Materials Database"}, "values": {"mean_charges_e": {"Cu": -1.73, "Ga": 0.14, "Al": 1.59}, "mean_basin_volumes_Å3": {"Cu": 21.2, "Ga": 16.8, "Al": 9.1}}, "ground_state": {"method": "r²SCAN", "program": "our DFT code", "energy_above_hull_meV_per_atom": 12, "magnetic_order": "none"}, "notes_on_the_results": {"notes": ["The remaining notes are on the crystal's structure and ground state.", "The crystal lies 12 meV per atom above another structure of this formula, one from Alexandria in space group F-43m."]}, "run_times": {"this_property": ["Our DFT code, r²SCAN single point with Bader charges (6 atoms, 864 k-points): 9 s on 4 vCPUs (AMD EPYC)."]}}